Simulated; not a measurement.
{"conductor": "RhSi (B20)", "space_group": "P2_13 (198)", "shape": "a free-standing wire along [111]", "atoms_in_the_bare_cut's_repeat": "Rh5Si5", "nominal_diameter_nm_at_r²SCAN's_lattice": 0.45, "series": ["The wires of RhSi (B20) along [111]"], "about": "The ballistic conductance counts the channels that are open along the current, with the atoms at rest. It's the most that this perfect periodic structure could pass, with ideal contacts, and isn't a resistivity: a real line conducts far less once it's longer than a mean free path, and roughness can scatter its surface's states most.", "method": "Plane-wave PAW DFT in VASP, in r²SCAN, PBEsol, RPBE and PBEsol+SOC, at 450 eV, with the datasets Si and Rh_pv, about 11 Å of vacuum and no dipole correction. The structure is r²SCAN's, and in PBEsol and RPBE it's scaled evenly to that method's own bulk volume, without being relaxed again. PBEsol+SOC adds spin–orbit coupling to PBEsol's converged potential, without further self-consistency. The self-consistent run, which gives the work function, has a Gaussian smearing of 0.06 eV, and k-points that span 60 Å or more. In its fixed potential we took the bands and their slopes at 45 k-points in r²SCAN, on a mesh that is 6 times as fine near the Fermi level. Our own script then continued each level linearly across its cell of that mesh, found the chemical potential at 300 K, and averaged the number of open channels over the electrons' energies. The bulk's values are calculated likewise, along the same direction. The nominal diameter and cross-section are those of a cylinder that holds the conductor's atoms at the bulk's mean volume for an atom. The excess energy is at 0 K, over as much of the bulk crystal as its atoms make. 1 fΩ m² is 10⁻¹⁵ Ω m², and one quantum is 77.5 µS.", "structure_found_by": "Of the round cuts of about this diameter through the crystal, we took the one that breaks the fewest bonds for its girth and keeps near the formula, by a count of bonds and not by DFT. It keeps r²SCAN's bulk lattice along its axis, in the shortest repeat. PBEsol relaxed all its atoms, both as cut and from a shaken start with no symmetry. The shaken one ended no lower, to within 5 meV, so r²SCAN then relaxed the other. Longer repeats and other packings weren't searched, so it needn't be the lowest form, and a real wire might reconstruct or break up. r²SCAN's relaxation has 0.1 eV of smearing, and k-points that span 40 Å or more. With those it also tried a start with parallel moments and one with mixed signs. No moment of 0.1 μB stayed that lowers the cell by 3 meV, so the final runs start with no spin. r²SCAN was also searched again with its final run's settings, from parallel and mixed moments, and the lowest settled state is taken if it's over 3 meV lower, in that method alone and with no further relaxation.", "tests": "Our sums gave free electrons' exact conductance within 1% in one, two and three dimensions, but they can miscount at a node or a small gap, usually upwards, unless the mesh there is very fine. Several metals' bulk conductances are within about 1% of those that a second code, our DFT code, gave by another method, and CoSi's and CuAl2's within 3%. A finer mesh moved most tested bulks' by at most about 1%. In six wires, of Cu, Ru, Mo, NiAl, CoSi and NbAs, a cutoff of 600 eV, 5 Å more vacuum or denser k-points in the self-consistent run moved r²SCAN's conductance by at most 1.3%, its excess energy by 0.2% and its work function by 0.09 eV (2%). Two other settings matter more. ", "lab_check": "The conductance hasn't been checked against measurements. The work functions missed our check, on 24 clean faces of ten elements, in films of 1.5 nm or more, against Derry, Kern and Worth's recommended values (as arXiv:1902.07811 quotes them). On average r²SCAN's were 0.28 eV (5.9%) off, PBEsol's 0.20 eV (4.2%) and RPBE's 0.41 eV (8.7%), mostly too low, where our mark was 5%. Their changes between faces were 38 to 43% off, against a mark of 35%, though about 89% had the right sign.", "doubts": ["Some of these results are doubtful; see the notes after them."], "results": {"r²SCAN": {"ballistic_conductance_along": {"[111]": {"in_quanta_of_2e2_over_h": 1.11, "per_area_of_the_cross_section_per_fOhm_m2": 0.545, "the_bulk's_per_fOhm_m2": 0.1, "over_the_bulk's": 5.45, "quanta_with_the_chemical_potential_shifted_by_eV": {"-0.2": 0.184, "-0.1": 1.42, "+0.1": 1.74, "+0.2": 2.01}, "conductivity_over_the_bulk's_if_all_states_had_one_lifetime": 7.28}}, "density_of_states_at_the_chemical_potential_per_eV_and_atom_of_the_conductor": 0.37, "the_bulk's_density_of_states": 0.126, "work_function_eV": 4.46, "excess_energy_eV_per_atom": 1.4, "excess_energy_per_nominal_surface_J_m2": 1.96}, "PBEsol": {"lengths_scaled_by": 0.9973, "ballistic_conductance_along": {"[111]": {"in_quanta_of_2e2_over_h": 1.27, "per_area_of_the_cross_section_per_fOhm_m2": 0.626, "the_bulk's_per_fOhm_m2": 0.103, "over_the_bulk's": 6.1, "quanta_with_the_chemical_potential_shifted_by_eV": {"-0.2": 0.154, "-0.1": 1.33, "+0.1": 1.92, "+0.2": 2.06}, "conductivity_over_the_bulk's_if_all_states_had_one_lifetime": 7.2}}, "density_of_states_at_the_chemical_potential_per_eV_and_atom_of_the_conductor": 0.514, "the_bulk's_density_of_states": 0.132, "work_function_eV": 4.51, "excess_energy_eV_per_atom": 1.552, "excess_energy_per_nominal_surface_J_m2": 2.18}, "RPBE": {"lengths_scaled_by": 1.0112, "ballistic_conductance_along": {"[111]": {"in_quanta_of_2e2_over_h": 1.28, "per_area_of_the_cross_section_per_fOhm_m2": 0.61, "the_bulk's_per_fOhm_m2": 0.105, "over_the_bulk's": 5.81, "quanta_with_the_chemical_potential_shifted_by_eV": {"-0.2": 0.15, "-0.1": 1.28, "+0.1": 1.92, "+0.2": 2.11}, "conductivity_over_the_bulk's_if_all_states_had_one_lifetime": 7.06}}, "density_of_states_at_the_chemical_potential_per_eV_and_atom_of_the_conductor": 0.522, "the_bulk's_density_of_states": 0.147, "work_function_eV": 4.35, "excess_energy_eV_per_atom": 1.145, "excess_energy_per_nominal_surface_J_m2": 1.57}, "PBEsol+SOC": {"lengths_scaled_by": 0.9973, "ballistic_conductance_along": {"[111]": {"in_quanta_of_2e2_over_h": 1.39, "per_area_of_the_cross_section_per_fOhm_m2": 0.685, "the_bulk's_per_fOhm_m2": 0.101, "over_the_bulk's": 6.81, "quanta_with_the_chemical_potential_shifted_by_eV": {"-0.2": 0.213, "-0.1": 1.23, "+0.1": 1.96, "+0.2": 2.05}, "conductivity_over_the_bulk's_if_all_states_had_one_lifetime": 7.82}}, "density_of_states_at_the_chemical_potential_per_eV_and_atom_of_the_conductor": 0.545, "the_bulk's_density_of_states": 0.131}}, "agreement_on_the_conductance_per_area": {"[111]": {"range_across_methods_as_percent_of_their_mean": 23, "it_is": "above the bulk's in every method"}}, "inside_the_wire": {"about": "In r²SCAN. The shares of the conductance along [111] weigh each state by its projections on the atoms' spheres, which favour d orbitals.", "a_bond_joins_atoms_of_the_ideal_cut_within_A": 2.98, "percent_of_the_bulk's_bonds_lost": 58, "mean_change_in_a_bond's_length_percent": -0.5, "widest_distance_across_between_nuclei_A": 3.6, "percent_of_atoms_that_lost_a_bond": 100, "percent_of_the_conductance_on_those": 100}, "structure_in_r²SCAN": {"repeat_A": [[8.1159, 0.0, 0.0]], "currents'_directions": {"[111]": [1.0, 0.0, 0.0]}, "atoms_A": [["Rh", 4.655, 4.502, 6.442], ["Rh", 2.557, 2.919, 5.547], ["Rh", 8.646, 3.902, 8.443], ["Si", 0.417, 2.772, 6.417], ["Si", 2.941, 5.143, 5.031], ["Rh", 0.825, 5.078, 6.04], ["Si", 6.831, 4.806, 7.267], ["Si", 4.618, 2.222, 6.215], ["Rh", 6.502, 2.536, 7.406], ["Si", 2.545, 4.369, 7.443]]}, "notes_on_the_results": {"doubts": ["An atom moved by 1.8 Å from the ideal cut, so this has partly rebuilt itself, and may no longer have the named faces or the crystal's packing.", "In r²SCAN, PBEsol and RPBE the conductance changes by over half within 0.1 eV of the chemical potential, so a small error in the levels would move it much."]}, "run_times": ["r²SCAN relaxation of a bulk crystal, in VASP, 2 runs (8 atoms): 53 to 181 s each on 16 vCPUs (AMD EPYC).", "r²SCAN bands of a bulk crystal, in VASP (8 atoms): 1,156 s on 32 vCPUs (Intel Xeon).", "PBEsol relaxation of a bulk crystal, in VASP, 2 runs (8 atoms): 17 to 56 s each on 16 vCPUs (AMD EPYC, Intel Xeon).", "PBEsol bands of a bulk crystal, in VASP (8 atoms): 539 s on 32 vCPUs (AMD EPYC).", "RPBE relaxation of a bulk crystal, in VASP, 2 runs (8 atoms): 51 to 68 s each on 16 vCPUs (AMD EPYC, Intel Xeon).", "RPBE bands of a bulk crystal, in VASP (8 atoms): 1,160 s on 32 vCPUs (Intel Xeon).", "PBEsol bands with spin–orbit coupling of a bulk crystal, in VASP (8 atoms): 4,425 s on 32 vCPUs (Intel Xeon).", "PBEsol relaxation of a wire, in VASP, which ended unfinished, 4 runs (10 atoms): 202 to 386 s each on 32 vCPUs (AMD EPYC, Intel Xeon).", "PBEsol relaxation of a wire, in VASP, 2 runs (10 atoms): 149 to 230 s each on 32 vCPUs (AMD EPYC, Intel Xeon).", "r²SCAN relaxation of a wire, in VASP (10 atoms): 120 s on 32 vCPUs (Intel Xeon).", "r²SCAN single point of a wire, in VASP, 4 runs (10 atoms): 119 to 280 s each on 32 vCPUs (AMD EPYC, Intel Xeon).", "r²SCAN bands of a wire, in VASP (10 atoms): 327 s on 32 vCPUs (AMD EPYC).", "r²SCAN single point of a bulk crystal, in VASP (8 atoms): 338 s on 16 vCPUs (AMD EPYC).", "PBEsol bands of a wire, in VASP (10 atoms): 276 s on 32 vCPUs (AMD EPYC).", "PBEsol single point of a bulk crystal, in VASP (8 atoms): 218 s on 16 vCPUs (Intel Xeon).", "RPBE bands of a wire, in VASP (10 atoms): 209 s on 32 vCPUs (AMD EPYC).", "RPBE single point of a bulk crystal, in VASP (8 atoms): 163 s on 16 vCPUs (Intel Xeon).", "PBEsol bands with spin–orbit coupling of a wire, in VASP (10 atoms): 1,092 s on 32 vCPUs (AMD EPYC)."]}